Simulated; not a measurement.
{"formula": "Al2SiTe", "space_group": "I-42d", "property": "point defect", "of": {"defect": "Ce on Al's site"}, "method": {"name": "r²SCAN+rVV10 supercell at one k-point, searched from several starting structures in PBEsol, corrected for its size, and set against HSE06's band edges", "program": "VASP 6.6.1, with our DFT code for the band edges and the permittivity, and pydefect 0.10.1 for the correction", "known_error": "Levels of a 4f shell weren't checked against measurement, but in r²SCAN Eu's lay 1.1 and 2.9 eV nearer the valence band, in two crystals, than an empirical model of spectra puts them; formation energies were 0.5 eV off for Schottky and Frenkel pairs, nearly all in halides, and a like calculation of neutral oxygen vacancies was 0.8 eV off."}, "notes": ["Charges from +2 to −3 were calculated, in a supercell of 48 atoms whose images lie 11.1 Å apart. There, at one mean-value k-point, away from Γ, VASP relaxed 29 defect structures with PBEsol, and then, with r²SCAN+rVV10, the best at each charge that the defect held. A relaxation stops, often at its first step in the second functional, once it is predicted to gain under 4 meV more in the first or 8 meV in the second, and that gain is counted. One that runs out of steps may have up to 50 meV left. The size correction (after Kumagai and Oba) uses a static permittivity of 11.5 to 12.1 by axis.", "The remaining notes are on the crystal's structure and ground state.", "The gap in r²SCAN+rVV10 is typically 20 to 30% too narrow, by our tests.", "With spin–orbit coupling a gap in r²SCAN+rVV10 is usually too narrow, so it needn't be nearer the real one than the gap without."], "caution": "Some of these results are doubtful; see the notes after them.", "structure": {"cell": {"a": 5.941, "c": 11.883}, "sites": [["Al", "8d", 0.2047, 0.25, 0.125], ["Si", "4a", 0, 0, 0], ["Te", "4b", 0, 0, 0.5]], "relaxed_in": "r²SCAN+rVV10", "starting_structure": "a calculated one from the Alexandria database"}, "values": {"host_band_gap_eV": 1.58, "stable_charges": [2, 1, 0], "transition_levels": [{"charges": "+2/+1", "above_valence_band_eV": 0.22, "below_conduction_band_eV": 1.36}, {"charges": "+1/0", "above_valence_band_eV": 0.56, "below_conduction_band_eV": 1.02}], "formation_energy_with_fermi_level_at_valence_band_top_eV": {"+2": 2.42, "+1": 2.64, "0": 3.2, "-1": 4.85, "-2": 6.72}, "formation_energy_with_fermi_level_in_mid_gap_eV": 3.2, "growth_for_these_energies": {"favours_the_defect": "most", "chemical_potentials_from_elements_at_0_K_eV": {"Ce": -3.02, "Al": 0.0}, "in_equilibrium_with": ["the phases into which the crystal would decompose, in its place", "elemental Al", "solid Al₇Te₁₀ from the Materials Project", "solid Ce₂Te₃ from the Materials Project"]}, "unpaired_electrons": {"+2": 1, "+1": null, "0": 1}, "capture_of_a_carrier": {"charge_before": 1, "captures": "electron", "zero_phonon_line_eV": 1.02, "relaxation_energy_eV": 0.32, "mean_phonon_energy_meV": 22, "huang_rhys_factor": 14.6, "classical_barrier_to_nonradiative_capture_eV": 0.4, "emission_peak_if_radiative_eV": 0.71, "emission_width_at_300_K_eV": 0.31}}, "ground_state": {"method": "r²SCAN+rVV10", "program": "our DFT code", "energy_above_hull_meV_per_atom": 41, "magnetic_order": "none"}, "notes_on_the_results": {"notes": ["Aligned by the mean electrostatic potential, HSE06's valence-band top lies 0.24 eV below r²SCAN+rVV10's, and its conduction-band bottom 0.11 eV above r²SCAN+rVV10's, whose gap is 1.22 eV with the supercell's settings. These values leave out spin–orbit coupling, which narrows the ground state's gap by 0.12 eV. Unless it is said below, a deep level stays put while those edges move, so its depth changes by that edge's shift.", "No negative state was found to be stable in the gap (though the crossing (0/−1) lies only 0.07 eV inside the conduction band).", "At a charge of +1, with two unpaired electrons and 79% of the atoms' spin on one Ce, it has 2 Si at 2.79 to 2.82 Å and 2 Te at 3.06 to 3.39 Å, where Al had 2 Si at 2.43 Å and 2 Te at 2.74 Å, and lies 0.9 Å off the site. At a charge of 0, with one unpaired electron and 97% of the atoms' spin on one Ce, it has 2 Si at 2.78 Å, 1 Te at 3.04 Å and 1 Al at 3.24 Å, where Al had 2 Si at 2.43 Å and 2 Te at 2.74 Å (of which 1 Te is now 3.67 Å away), and lies 1.3 Å off the site. At a charge of +2, with one unpaired electron and 93% of the atoms' spin on one Ce, it has 2 Si at 2.70 Å and 2 Te at 3.23 Å, where Al had 2 Si at 2.43 Å and 2 Te at 2.74 Å, and lies 0.8 Å off the site.", "These energies put the crystal 41 meV per atom above its competing phases of other formulas, so it is taken as level with them, which narrows the chemical potentials' range or fixes them.", "At a charge of +1 the defect can capture an electron from the conduction-band bottom, which frees 1.02 eV. The atoms then move, by 6.5 amu^½ Å in mass-weighted distance, and give 0.32 eV to phonons, so the emission peaks at 0.71 eV. Of that relaxation, 0.03 eV is the correction for the cell's size, mostly for the ions' polarisation beyond it. The motion and its forces are only those within the cell. By the forces that set off that motion, the phonons' mean energy is 22 meV, and so the Huang–Rhys factor is 15. That makes the band 0.19 eV wide at half its height in the cold, and 0.31 eV at 300 K. The two states' parabolas cross 0.40 eV up, which is the classical barrier to capture without light. Any error in HSE06's gap passes into these energies. Stiff modes rule the phonons' mean energy, so the Huang–Rhys factor is a lower bound. This isn't the light of a transition within Ce's own d or f shells, which wasn't calculated. In our tests in GaN, this method's emission peaks were 0.15 to 0.9 eV too low.", "Where Ce has a partly filled d or f shell, its levels are less sure, since r²SCAN misplaces such a shell. The spin isn't settled, since with no unpaired electrons the charge of +1 lies only about 0.15 eV higher than with two. Spin–orbit coupling is left out, though it is strong in the f shell of Ce. That near the valence-band top, and at so high a charge, (+2/+1) may not lie in the gap at all, given the error of the correction for the cell's size.", "With the Fermi level at the valence-band top, the formation energy is 9.24 eV at a charge of −3. By these runs that charge is never stable, and in a larger cell the defect may not keep it.", "At a charge of −2, where it isn't stable, the last carriers may be the band's own, which only so small a cell holds near the defect. The level (+2/+1) lies inside r²SCAN's own valence band, and would leave the gap if it moved with that edge to HSE06's. Each charge's spin was chosen at a k-point that splits degenerate levels, and in PBEsol unless another came close there, so a higher one may be the true one. Only the nearest neighbours are listed, so longer bonds may be left out."]}, "run_times": {"this_property": ["Our DFT code, r²SCAN single point, 2 runs (8 atoms): 4 s (75 k-points) and 9 s (200 k-points) on 4 vCPUs.", "Our DFT code, r²SCAN single point with band energies, 3 runs (8 atoms, 75 k-points): from 5 s (bands at 6 k-points) to 8 s (bands at 22 k-points) on 4 vCPUs, summing to 20 s.", "Our DFT code, HSE06 single point with band energies (8 atoms, 75 k-points, bands at 3 k-points): 58 s on 16 vCPUs (AMD EPYC).", "Our DFT code, r²SCAN single point with band energies (8 atoms, 5×5×5 k-mesh, bands at 4 k-points): 7 s on 4 vCPUs (AMD EPYC).", "Our DFT code, r²SCAN DFPT Γ-point phonons, permittivity and Born charges with their ground state (8 atoms, 147 k-points, 8×8×8 k-mesh for the density and further k-points of its own for the field's response): 28 s on 16 vCPUs (AMD EPYC).", "pydefect, finite-size charge corrections, 35 runs: 1 to 3 s each on 4 vCPUs, summing to 84 s.", "Its runs, timed or not, include those on the perfect crystal, and any on an element, but not those behind its hull of competing phases."]}}